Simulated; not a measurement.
{"formula": "Na6GaAs3", "space_group": "P-1", "property": "refractive index and optical absorption", "method": {"name": "r²SCAN by independent particles, moved to HSE06's gap, without excitons, local fields, phonons or spin–orbit coupling", "program": "dft", "known_error": "In our tests on 54 crystals with direct gaps over 1.2 eV, it missed the refractive index measured below the gap by 3% on average, while Abbe numbers were about a quarter too high, and absorption near the edge was often only half the measured."}, "notes": ["The onsets share the error of HSE06's gap. In our tests on 150 semiconductors to which it gave 1 to 4 eV, HSE06 missed the measured gap by 0.3 eV on average, and was up to about 1 eV too narrow in ionic ones.", "The remaining notes are on the crystal's structure and ground state.", "The gap in r²SCAN is typically 20 to 30% too narrow, by our tests."], "caution": "Some of these results are doubtful; see the notes after them.", "values": {"refractive_index_at_long_wavelengths": 2.69, "electronic_permittivity": 7.25, "refractive_index_at_589_nm": 3.2, "refractive_index_at_589_nm_by_polarisation": {"perpendicular to the ab plane": 2.89, "nearly perpendicular to the ac plane": 3.34, "at 4° from a": 3.37}, "birefringence_at_long_wavelengths": 0.43, "birefringence_at_589_nm": 0.48, "abbe_number": null, "onset_of_direct_absorption_at_1_per_μm_eV": 1.38, "onset_above_band_gap_eV": 0.05, "onset_of_direct_absorption_at_10_per_μm_eV": 2.32, "direct_absorption_at_589_nm_per_μm": 6.4, "efficiency_of_an_ideal_solar_cell_0.5_μm_thick_by_direct_absorption_percent": 31.2}, "structure": {"cell": {"a": 8.112, "b": 8.173, "c": 17.173, "alpha": 94.27, "beta": 95.11, "gamma": 119.7}, "sites": [["Na", "2i", 0.0209, 0.3269, 0.0664], ["Na", "2i", 0.0465, 0.7286, 0.3028], ["Na", "2i", 0.0982, 0.0766, 0.1958], ["Na", "2i", 0.1648, 0.4745, 0.4329], ["Na", "2i", 0.2129, 0.9278, 0.6981], ["Na", "2i", 0.2257, 0.2272, 0.5587], ["Na", "2i", 0.2483, 0.8741, 0.5013], ["Na", "2i", 0.2876, 0.6558, 0.8021], ["Na", "2i", 0.3143, 0.0174, 0.0595], ["Na", "2i", 0.3643, 0.7423, 0.1953], ["Na", "2i", 0.3736, 0.6246, 0.999], ["Na", "2i", 0.4465, 0.4659, 0.3067], ["Ga", "2i", 0.2912, 0.2931, 0.8739], ["Ga", "2i", 0.4525, 0.122, 0.3744], ["As", "2i", 0.0092, 0.3197, 0.8816], ["As", "2i", 0.15, 0.1117, 0.3801], ["As", "2i", 0.2366, 0.5922, 0.618], ["As", "2i", 0.3052, 1.005, 0.8821], ["As", "2i", 0.4094, 0.4135, 0.1309], ["As", "2i", 0.4457, 0.8206, 0.3711]], "relaxed_in": "r²SCAN", "starting_structure": "a calculated one from the Open Quantum Materials Database"}, "ground_state": {"method": "r²SCAN", "program": "dft", "energy_above_hull_meV_per_atom": 0, "magnetic_order": "none"}, "notes_on_the_results": {"notes": ["Every transition is moved up by 0.16 eV, which makes the least direct gap 1.33 eV, as in HSE06. That is also its band gap.", "The transition across r²SCAN's least direct gap, at Γ, is allowed: its Kane energy 2|p|²/m is 3.97 eV, as a mean over polarisations. That is summed over the 2 transitions within about 0.03 eV of the lowest. Another strong transition lies only 0.11 eV higher, and isn't counted.", "Some polarisation reaches 1 per μm at 1.36 eV, and at 1.92 eV all of them do, a spread of 0.57 eV. The first polarisation lies at 58° from a and the last perpendicular to the ab plane, 88° apart.", "Up to 8 eV, the mean ε₂, smoothed by 0.1 eV, has peaks of 11 at 3.1 eV and 8.1 at 4.6 eV.", "Light of 589 nm lies above the direct gap, so the index there is the real part of a complex one, which we haven't tested and which can change fast with the wavelength. The mean index rises by 0.4715 from 656 to 486 nm, for an Abbe number of 4.7, which doesn't count, since the crystal absorbs at or near those wavelengths.", "Sunlight (AM1.5G) offers 35.3 mA/cm² above the band gap of 1.33 eV, of which a film 500 nm thick on a mirror, with no reflection at its front, absorbs 32.8. With only the radiative loss of a perfect absorber with that gap, a film's efficiency would be 31.2%."]}, "run_times": {"this_property": ["HSE06 single point with band energies (40 atoms, 9 k-points, bands at 8 k-points): 40 s on 32 vCPUs (AMD EPYC).", "r²SCAN single point with independent-particle optics (40 atoms, 24 k-points, 12-point k-mesh for the optics, 402 bands, k·p interpolation between the k-points): 1.8 min on 16 vCPUs (Intel Xeon).", "r²SCAN single point with independent-particle optics (40 atoms, 24 k-points, 1 k-point for the optics, 59 empty bands): 37 s on 16 vCPUs (AMD EPYC).", "Together these used 61 vCPU-minutes."]}}